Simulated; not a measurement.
{"material": "amorphous SiO₂/largely crystalline HfO₂ with an oxide layer of 50% Nd and 50% Sc", "family": "dipole layers between amorphous silica and largely crystalline hafnia", "design": {"dopant": "Sc", "codopant": "Nd", "share": 50}, "added_cations_1e14_per_cm2": {"Nd": 3.63, "Sc": 3.63}, "method": "Learned potentials made this structure. NEP89 quenched the two films, and PET-MAD relaxed them, and then, with every mass set to 25 u, melted the middle of the stack at 5000 K, held it at 3200 K for 4.5 ps, cooled it to 1400 K in 9 ps and then to 100 K, and relaxed it. r²SCAN in our DFT code at 500 eV (PAW, Γ point, dipole correction) then relaxed it for up to 12 steps, towards 0.12 eV/Å. Atoms tagged 0 stayed where the potentials put them, and those tagged 2 moved as one body. The undoped stacks' and crystalline oxides' values were calculated beforehand in our DFT code, with the same PAW files. A threshold shift is the vacuum step of a blank, which is the same stack with a layer of HfO₂, less this stack's. The learned potential is poor for open 4f shells, so it melted La in place of Nd, and only the DFT relaxation tells the two apart. There Nd is trivalent, with its 4f electrons held in the core, so their levels are left out of the gap.", "check_against_measurements": "This method missed its check: for six elements, differences between mean shifts were 0.32 V off, where 0.25 was allowed and predicting no change gives 0.44. That supports a large change's direction, and not its size. The other quantities are unchecked. No measured shift was compared for Nd. Measured with Sc alone, in other stacks: −0.05 V for a whole film of its oxide, with fixed charge taken out (Adachi et al., ECS Transactions 11(4), 157, 2007).", "limits": "There is no silicon channel, gate metal or fixed charge, and the layer was put at the interface by hand. The potentials have no explicit long-range electrostatics. PET-MAD's energies favour large dipoles more than r²SCAN's do, so it probably exaggerates differences between layers. The slab's free faces can set its gap. The melt's height is fixed by an assumed volume for each oxide, which the added thickness mostly repeats.", "note": "This is one small glass. Its step scatters from glass to glass by 0.6 to 1.2 V, depending on the layer, so only the mean of many is a prediction. A state's shares are as our DFT code divides it among the atoms, and another division would give other shares.", "caution": "Some of these results are doubtful; see the notes after them.", "zero_of_the_shifts": "The blank only adds HfO₂ to HfO₂, which should shift nothing, yet its vacuum step lies 0.26 ± 0.05 V from that of the stack with no layer, for an unknown cause. So the zero of these shifts is unsure by about that much, and those from the blank were mostly more negative than the measured ones.", "threshold_shift_of_all_cells_V": {"mean": -0.433, "standard_error": 0.063, "cells": 128, "mean_from_the_stack_with_no_layer": -0.168}, "r2SCAN": {"vacuum_step_hafnia_less_silica_eV": 0.962, "slab_gap_eV": 3.095, "highest_filled_state_shares": {"O": 0.96, "Si": 0.0, "Hf": 0.04, "Nd": 0.0, "Sc": 0.0}, "lowest_empty_state_shares": {"O": 0.65, "Si": 0.31, "Hf": 0.01, "Nd": 0.02, "Sc": 0.0}, "threshold_shift_V": -2.351, "largest_force_left_eV_per_angstrom": 0.113, "dopants": {"Nd": {"effective_coordination_number": 5.29, "oxygen_bond_angstrom": 2.402, "share_of_its_oxygens_on_Si": 0.24, "share_of_its_oxygens_on_Hf": 0.81}, "Sc": {"effective_coordination_number": 5.6, "oxygen_bond_angstrom": 2.107, "share_of_its_oxygens_on_Si": 0.5, "share_of_its_oxygens_on_Hf": 0.61}}, "Si_O_Si_bridges": 43, "oxygens_on_one_Si": 10, "O_O_bonds": 0}, "structure_from_the_learned_potentials": {"cell_angstrom": [10.5, 10.5, 29.0], "elements": "O O O Si O O Si Si O O O O O O Si O O Si Si O O O Si O O Si Si Si Si O O O Si Si O O O O O O O O O Si O Si O O O O O O Si Si Si O Si O Si O Si O O Si O Si Si O O O O O O O Hf O O O Hf O O O Hf O O O O Hf Hf Hf O Hf Hf Hf O Hf Hf O Hf O Hf Hf O O O Hf Hf O O O O O Hf O O O Hf O O O Hf Hf O Hf O Hf Hf O O O O O O O O O Hf O O O O O O O Nd O O O Nd O Nd O Sc Sc Nd O Sc O O O O O O Sc", "tags": "00101011101100111000011000001111010101111000110011001100011111110000110021212221121112122211212111211121221221111212221222212111111222112222121211111111111111111111", "positions_angstrom": [[1.993, 1.491, 8.894], [4.124, 2.274, 7.497], [5.242, 8.429, 17.824], [9.264, 4.665, 5.973], [8.573, 8.594, 9.77], [5.684, 2.677, 5.466], [4.765, 10.143, 9.541], [2.695, 5.022, 10.518], [8.55, 0.419, 10.679], [8.797, 4.752, 7.527], [7.628, 8.858, 12.12], [0.679, 8.24, 10.103], [2.145, 7.383, 7.957], [10.11, 0.345, 8.649], [6.001, 5.487, 10.282], [10.232, 9.553, 12.229], [3.099, 3.603, 9.843], [0.971, 0.713, 7.886], [4.201, 2.12, 5.891], [4.209, 0.537, 5.529], [8.827, 8.846, 5.982], [3.34, 0.269, 12.382], [8.763, 10.15, 9.229], [0.707, 1.694, 6.604], [6.186, 9.282, 5.962], [2.077, 8.446, 6.724], [9.853, 7.606, 6.292], [4.667, 9.713, 6.35], [4.648, 1.255, 11.97], [4.728, 8.417, 12.542], [4.345, 5.561, 10.699], [6.482, 4.707, 8.944], [0.854, 7.152, 8.922], [8.35, 3.952, 11.475], [7.365, 2.613, 7.596], [2.028, 5.009, 12.055], [4.688, 10.034, 7.938], [3.593, 9.229, 10.222], [0.147, 6.918, 12.359], [2.09, 8.578, 12.323], [5.858, 0.523, 12.777], [10.065, 7.369, 7.918], [2.804, 2.816, 5.318], [7.881, 3.848, 8.514], [4.691, 1.101, 10.304], [4.873, 0.818, 15.976], [1.689, 9.894, 7.329], [1.978, 3.761, 7.595], [9.768, 4.616, 11.927], [1.5, 5.813, 9.702], [3.549, 8.567, 6.049], [7.71, 10.076, 7.986], [3.529, 9.19, 11.848], [0.462, 5.368, 12.739], [2.926, 2.761, 8.464], [8.186, 3.61, 5.3], [1.425, 3.113, 6.21], [6.164, 9.549, 10.046], [8.711, 10.2, 12.156], [7.997, 2.774, 12.431], [7.164, 8.429, 10.57], [5.013, 9.7, 15.512], [4.734, 2.766, 12.518], [0.607, 8.291, 11.71], [9.304, 6.249, 5.556], [7.235, 2.443, 5.974], [7.643, 9.903, 6.375], [7.726, 0.898, 5.683], [8.594, 3.518, 9.906], [0.416, 5.171, 14.346], [0.268, 4.088, 5.639], [0.856, 7.983, 5.741], [8.256, 4.751, 23.648], [9.392, 4.81, 19.936], [1.712, 2.998, 23.272], [3.263, 5.367, 15.255], [8.253, 1.252, 23.644], [0.24, 10.0, 21.887], [9.626, 8.249, 22.173], [2.785, 2.815, 18.149], [6.818, 3.265, 18.499], [0.238, 3.001, 21.885], [2.8, 3.538, 16.261], [8.46, 0.485, 13.498], [9.426, 1.255, 19.992], [2.963, 10.006, 21.689], [6.301, 1.378, 15.396], [1.712, 9.999, 23.274], [1.712, 6.498, 23.268], [6.963, 6.499, 23.276], [8.177, 8.283, 17.904], [10.07, 3.953, 16.175], [4.378, 8.251, 22.17], [4.594, 10.01, 19.289], [3.006, 8.251, 23.64], [8.841, 6.501, 18.822], [8.571, 3.067, 19.458], [3.458, 1.434, 15.501], [6.959, 2.999, 23.273], [6.686, 9.972, 19.324], [4.684, 2.972, 18.874], [4.505, 7.565, 16.179], [0.563, 1.25, 23.7], [5.557, 5.934, 17.096], [3.006, 4.749, 23.638], [9.626, 1.249, 22.173], [8.651, 9.879, 19.475], [5.815, 8.253, 23.7], [5.488, 2.998, 21.882], [0.37, 8.128, 15.196], [1.291, 4.841, 16.902], [4.844, 3.401, 16.857], [6.69, 4.293, 16.517], [2.965, 6.501, 21.684], [4.23, 8.137, 20.068], [5.491, 6.501, 21.886], [4.374, 1.249, 22.173], [0.565, 4.752, 23.698], [4.504, 4.753, 19.788], [8.214, 10.0, 21.689], [6.961, 10.0, 23.272], [9.624, 4.75, 22.173], [8.256, 8.249, 23.646], [9.675, 8.896, 16.62], [0.565, 8.247, 23.699], [5.146, 6.549, 19.059], [1.565, 6.656, 16.041], [5.117, 0.707, 17.582], [0.03, 9.674, 18.367], [0.112, 7.163, 17.582], [8.383, 0.367, 17.502], [8.213, 6.5, 21.69], [0.241, 6.499, 21.878], [5.814, 4.749, 23.697], [4.508, 1.363, 20.056], [6.987, 6.373, 19.384], [4.377, 4.749, 22.168], [5.812, 1.249, 23.699], [2.959, 2.995, 21.685], [3.005, 1.251, 23.648], [9.563, 8.099, 20.079], [8.21, 3.003, 21.688], [8.377, 3.012, 15.507], [5.492, 10.0, 21.88], [0.971, 1.246, 18.087], [1.055, 2.583, 15.801], [8.522, 5.237, 17.095], [2.876, 8.049, 15.116], [4.688, 5.613, 13.437], [5.769, 7.283, 14.626], [1.775, 10.017, 14.557], [6.15, 4.281, 14.571], [6.528, 2.448, 13.633], [8.544, 0.946, 15.513], [1.654, 8.124, 19.361], [2.7, 10.003, 18.585], [6.761, 9.666, 17.202], [2.934, 7.053, 17.566], [7.862, 9.328, 15.455], [10.463, 0.162, 15.83], [6.463, 7.031, 10.279], [9.844, 2.949, 17.925], [6.932, 4.9, 11.502], [6.262, 9.164, 13.88]]}, "structure_after_r2SCAN": {"cell_angstrom": [10.5, 10.5, 29.0], "elements": "O O O Si O O Si Si O O O O O O Si O O Si Si O O O Si O O Si Si Si Si O O O Si Si O O O O O O O O O Si O Si O O O O O O Si Si Si O Si O Si O Si O O Si O Si Si O O O O O O O Hf O O O Hf O O O Hf O O O O Hf Hf Hf O Hf Hf Hf O Hf Hf O Hf O Hf Hf O O O Hf Hf O O O O O Hf O O O Hf O O O Hf Hf O Hf O Hf Hf O O O O O O O O O Hf O O O O O O O Nd O O O Nd O Nd O Sc Sc Nd O Sc O O O O O O Sc", "tags": "00101011101100111000011000001111010101111000110011001100011111110000110021212221121112122211212111211121221221111212221222212111111222112222121211111111111111111111", "positions_angstrom": [[1.993, 1.491, 8.894], [4.124, 2.274, 7.497], [5.181, 7.742, 17.608], [9.264, 4.665, 5.973], [8.56, 8.509, 9.667], [5.684, 2.677, 5.466], [4.736, 10.04, 9.546], [2.708, 4.993, 10.496], [8.611, 0.262, 10.704], [8.797, 4.752, 7.527], [7.656, 8.667, 12.045], [0.645, 8.216, 10.106], [2.145, 7.383, 7.957], [10.11, 0.345, 8.649], [6.004, 5.419, 10.29], [10.228, 9.345, 12.308], [3.137, 3.591, 9.818], [0.971, 0.713, 7.886], [4.201, 2.12, 5.891], [4.209, 0.537, 5.529], [8.827, 8.846, 5.982], [3.306, 0.0, 12.389], [8.783, 10.088, 9.22], [0.707, 1.694, 6.604], [6.186, 9.282, 5.962], [2.077, 8.446, 6.724], [9.853, 7.606, 6.292], [4.667, 9.713, 6.35], [4.607, 1.012, 12.024], [4.732, 8.177, 12.392], [4.361, 5.484, 10.727], [6.465, 4.64, 8.942], [0.854, 7.152, 8.922], [8.312, 3.798, 11.438], [7.365, 2.613, 7.596], [2.012, 4.847, 11.989], [4.688, 10.034, 7.938], [3.566, 9.071, 10.157], [0.083, 6.684, 12.213], [2.088, 8.311, 12.295], [5.85, 0.249, 12.72], [10.065, 7.369, 7.918], [2.804, 2.816, 5.318], [7.881, 3.848, 8.514], [4.622, 0.959, 10.344], [4.88, 0.224, 15.859], [1.689, 9.894, 7.329], [1.978, 3.761, 7.595], [9.721, 4.361, 12.006], [1.531, 5.813, 9.688], [3.549, 8.567, 6.049], [7.71, 10.076, 7.986], [3.511, 8.963, 11.788], [0.457, 5.165, 12.677], [2.926, 2.761, 8.464], [8.186, 3.61, 5.3], [1.425, 3.113, 6.21], [6.156, 9.455, 10.0], [8.717, 10.005, 12.16], [7.854, 2.505, 12.146], [7.166, 8.335, 10.49], [5.061, 9.126, 15.358], [4.622, 2.506, 12.587], [0.581, 8.106, 11.717], [9.304, 6.249, 5.556], [7.235, 2.443, 5.974], [7.643, 9.903, 6.375], [7.726, 0.898, 5.683], [8.66, 3.531, 9.855], [0.516, 4.911, 14.258], [0.268, 4.088, 5.639], [0.856, 7.983, 5.741], [8.162, 3.965, 23.45], [9.261, 4.031, 19.759], [1.618, 2.212, 23.074], [3.286, 4.763, 15.108], [8.159, 0.466, 23.445], [0.146, 9.213, 21.688], [9.532, 7.462, 21.975], [2.691, 2.069, 17.976], [6.744, 2.5, 18.371], [0.144, 2.214, 21.686], [2.737, 2.892, 16.132], [8.436, 0.327, 13.471], [9.387, 0.497, 19.82], [2.869, 9.22, 21.49], [6.318, 0.854, 15.405], [1.618, 9.213, 23.076], [1.618, 5.712, 23.069], [6.869, 5.713, 23.077], [8.135, 7.558, 17.694], [10.034, 3.313, 16.172], [4.284, 7.465, 21.972], [4.506, 9.245, 19.088], [2.912, 7.465, 23.442], [8.624, 5.783, 18.786], [8.477, 2.282, 19.321], [3.436, 0.768, 15.358], [6.865, 2.212, 23.074], [6.61, 9.227, 19.132], [4.597, 2.17, 18.704], [4.486, 6.841, 15.987], [0.469, 0.464, 23.502], [5.538, 5.241, 16.895], [2.912, 3.962, 23.44], [9.532, 0.463, 21.974], [8.575, 9.137, 19.327], [5.721, 7.467, 23.502], [5.394, 2.212, 21.684], [0.366, 7.595, 15.011], [1.272, 4.201, 16.757], [4.762, 2.742, 16.72], [6.638, 3.607, 16.446], [2.871, 5.715, 21.486], [4.078, 7.382, 19.855], [5.397, 5.715, 21.688], [4.28, 0.462, 21.974], [0.471, 3.966, 23.5], [4.417, 3.964, 19.594], [8.12, 9.214, 21.491], [6.867, 9.213, 23.074], [9.53, 3.964, 21.975], [8.162, 7.463, 23.448], [9.671, 8.224, 16.478], [0.471, 7.46, 23.5], [4.883, 5.781, 18.836], [1.514, 6.048, 15.848], [5.035, 0.065, 17.468], [-0.039, 8.954, 18.258], [0.14, 6.514, 17.362], [8.321, -0.311, 17.428], [8.119, 5.713, 21.492], [0.147, 5.713, 21.68], [5.72, 3.963, 23.499], [4.39, 0.572, 19.885], [6.768, 5.722, 19.188], [4.283, 3.963, 21.97], [5.718, 0.463, 23.5], [2.865, 2.209, 21.487], [2.911, 0.465, 23.45], [9.496, 7.329, 19.888], [8.116, 2.217, 21.49], [8.393, 2.413, 15.33], [5.398, 9.214, 21.681], [0.915, 0.504, 17.946], [1.002, 1.976, 15.59], [8.471, 4.542, 17.04], [2.835, 7.524, 15.121], [4.707, 4.765, 13.337], [5.701, 6.685, 14.37], [1.824, 9.505, 14.574], [6.259, 3.69, 14.494], [6.806, 1.887, 13.646], [8.571, 0.366, 15.559], [1.574, 7.402, 19.123], [2.623, 9.277, 18.319], [6.721, 8.962, 17.04], [2.997, 6.241, 17.485], [7.884, 8.79, 15.268], [10.493, -0.436, 15.837], [6.487, 6.936, 10.194], [9.789, 2.187, 17.771], [6.927, 4.8, 11.498], [6.219, 8.549, 13.781]]}, "notes_on_the_results": {"known_limit": "Where our DFT code holds a lanthanide's 4f shell in the core, it uses pslibrary's PAW files with an added f projector. That projector was set by agreement with VASP, so a repeat in VASP isn't wholly independent. "}, "run_times": ["melt and quench of 2 cells with the learned potential PET-MAD, 64 runs (164 atoms): 2,202 to 6,378 s each on 4 vCPUs (AMD EPYC, Intel Xeon).", "r²SCAN relaxation in our DFT code, 128 runs (164 atoms): 132 to 704 s each on 16 vCPUs (AMD EPYC, Intel Xeon).", "HSE06 single point in our DFT code, 4 runs (164 atoms): 435 to 778 s each on 16 vCPUs (AMD EPYC)."]}